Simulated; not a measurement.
{"property": "core-level binding energies and their shifts (XPS)", "surface": "amorphous SiO₂ with 4.1 Si–CH₃ per nm²", "species": "Hf(NEtMe)4 (tetrakis(ethylmethylamido)hafnium), adsorbed whole. No atom of it is within bonding distance of the surface, and it has no ordinary hydrogen bond.", "structure_from": "r²SCAN+rVV10 in our DFT code relaxed it, after a search with a learned potential. It's the lowest structure found in which the adsorbate stays whole, and its reactions, which may lead lower, weren't searched for. In that functional it lies at -0.89 eV from the clean slab and the free adsorbate.", "series": ["Core levels after adsorption of compounds of Hf on amorphous SiO₂ with 4.1 Si–CH₃ per nm², changing the ligands", "Core levels after adsorption of Hf(NEtMe)4 on the metals, nitrides and oxides that meet in selective deposition, changing the surface", "Core levels after adsorption of Hf(NEtMe)4 on amorphous SiO₂, changing how the surface is ended"], "slab": "The slab was cut from a glass that the learned potential PET-MAD-S 1.6 quenched from the melt, and that r²SCAN+rVV10 relaxed to zero stress. Its lower part is held, and the cut bonds there are capped with H or OH. That potential chose which silanols to condense, and annealed the top, and r²SCAN+rVV10 then chose among several forms. CH₃ took the place of every silanol's OH, and one Si bears two. Here its cell has 54 O, 29 Si, 56 H, 18 C, Hf and 4 N in all, on 1.45 nm², which makes 0.69 of the added species per nm². This is one patch of 1.5 nm² of one glass, whose sites differ from each other and from other patches'. It has strained small rings, and hollows about 5 Å deep. Its CH₃ are crowded, so taking one off can also release strain.", "definition": "A binding energy is the energy that takes one electron out of that atom's core shell, with the other electrons relaxed and the nuclei held, as in the main line of an X-ray photoelectron spectrum (XPS). It counts from the clean face's vacuum level, with the substrate's own lines held where they are on the clean face, as spectra are aligned in practice. A measured spectrum counts from the sample's Fermi level, and so lies several eV lower, so it's the distances between the lines here, the substrate's included, that compare with one. A shift is this line less the other, so that a positive one is a higher binding energy. Its initial-state part is the change in the depth of the shell's Kohn–Sham level without a hole, and its final-state part is the rest, which is negative where the hole is better screened. Satellites, multiplets and vibrations are left out.", "method": "Plane-wave PAW DFT in VASP 6.6.1, in r²SCAN, HSE06 and PBEsol, all on that one structure, with a cutoff of 450 eV, real-space projectors, Gaussian smearing of 0.05 eV, the Γ point, and the Coulomb kernel cut off across the vacuum. The PAW files are O, Si_GW, H, C, Hf_sv_GW and N_GW. Each energy is the difference of two self-consistent total energies, with and without the hole (ΔSCF). The hole is spherical and has no spin, and the rest of the core is frozen. The runs have no spin. The electron leaves the slab. Our own classical correction turns the thin slab, with a hole in every cell, into a thick solid with one hole. It treats the hole as a charge in a layered dielectric (after Komsa and Pasquarello, Phys. Rev. Lett. 110, 095505, 2013), whose permittivity is the slab's own answer to a field in r²SCAN. With a hole the bands' fillings are held, with few or no empty bands, so VASP's warnings of too few bands and of their order are expected. The energy is minimised until a step gains under 3 meV, or for at most 16 steps (twice, if those still gain over 30), in PBEsol from the ground state's orbitals, and then in each other functional from the last one's. That aims at the state which grows out of the ground state, though where the hole pulls an empty level down, electrons can drift into it. Charges are Bader's, from critic2, and count the hole's own. They're only a rough guide to a shift, since a hole makes its atom's basin swell, and the border between two atoms of one element moves easily. So a species' gain of Bader electrons overstates what the hole draws from the slab, most of all where its atom is bonded to the surface. A bond here is a distance within about 0.4 Å of the sum of two covalent radii.", "scale": "The calculation gives only differences, so each functional is made to match one measured line of each element, which no shift depends on: Hf 4f7/2 at 14.2 eV from the Fermi level in hafnium (as given by the X-Ray Data Booklet), with HSE06 made to match r²SCAN on HfCl4 gas instead; N 1s at 405.52 eV in NH3 gas (as given by Jana and Herbert, 2023); C 1s at 290.84 eV in CH4 gas (as given by Wang and Chong, 2025); O 1s at 539.9 eV in H2O gas (as given by Ozaki et al., 2016); Si 2p3/2 at 107.1 eV in SiH4 gas (our estimate from the 107.3 eV that Ozaki et al., 2016 give for Si 2p, which we take for the doublet's centre). ", "known_errors": "Our lab check was on OH, water and small molecules on oxides, half of them on TiO₂. r²SCAN missed 14 measured shifts between two lines of one element in one sample by 0.30 eV on average, or 11% of their mean size (HSE06 by 0.31 eV and PBEsol by 0.29 eV), and by 1.1 at most, and had the right sign in 14 of the 14 of 0.2 eV or more. It missed 4 distances between lines of unlike elements by 0.34 eV on average, or 0.16% (HSE06 by 0.26 eV and PBEsol by 0.53 eV), and by 0.5 at most. That met our own marks. It had no case like this one, with such a species on this sort of substrate, so these values' errors may be larger. A transition metal's own line in a compound is less sure: r²SCAN missed 6 measured shifts of Ti, Cr, Fe and Co between gases by 0.45 eV on average, or 18% (HSE06 by 0.30 eV). The scale of Hf is set in a metallic crystal, and carries over to other materials less well. On such scales r²SCAN's binding energies of gases were off from measurements by -0.1 to +0.1 eV for Sn, -1.2 to -0.3 eV for Ti, -1.1 to -0.3 eV for Cr, +0.3 to +0.4 eV for Fe and +0.2 to +0.9 eV for Co (at most 0.3%), and no other element was tested. A distance between such a line and another element's has that error too, and shifts between like compounds should be surer. On the molecules by which we chose the PAW files, r²SCAN's shifts differed on average from those of all-electron PySCF, whose whole core relaxes, by 0.04 eV for Hf (2%; 3 molecules; 0.25 eV in the final-state part alone), 0.04 eV for N (1%; 8 molecules; 0.02 eV in the final-state part alone), 0.05 eV for C (1%; 10 molecules; 0.03 eV in the final-state part alone), 0.03 eV for O (2%; 8 molecules; 0.05 eV in the final-state part alone) and 0.18 eV for Si (7%; 6 molecules; 0.11 eV in the final-state part alone). In tests on a few insulators and semiconductors, a line moved by 0.03 eV on average and 0.16 at most with the holes twice as far apart, at the same coverage (21 holes, in PBEsol); by 0.03 eV on average and 0.10 at most with a thicker slab (9 holes, in PBEsol); by 0.01 eV on average and 0.08 at most with a finer k-mesh (15 holes, in PBEsol); by 0.03 eV on average and 0.13 at most with a cutoff of 600 eV and exact projectors (9 holes, in r²SCAN). Between our thin slabs of one compound, the distance of the substrate's own lines from each other varies by up to about 0.4 eV (0.7 in SrTiO₃). No shift of a surface species from a free molecule was checked against measurements, and such a one also has the error of the face's vacuum level. The lines are for this coverage, and include the field of the species in the other cells. In three PBEsol tests outside metals, a quarter of the coverage moved a line by 0.14 to 0.37 eV, or 14 to 27% of the species' change to the vacuum level. A line also depends on its structure: bonds 0.02 Å shorter moved one molecule's Hf 4f by 0.22 eV.", "substrate": {"about": "Its own lines are of a hole on one atom near the clean slab's middle, which is only 5 Å under its outermost atoms, moved by their initial-state shifts to the mean of that element's atoms there.", "binding_energy_eV": {"Si 2p3/2": {"r²SCAN": 108.09, "HSE06": 108.1, "PBEsol": 107.83}, "O 1s": {"r²SCAN": 537.34, "HSE06": 537.28, "PBEsol": 537.31}}, "standard_deviation_of_those_atoms'_levels_in_r²SCAN_eV": {"Si": 0.22, "O": 0.18}, "electronic_permittivity_in_the_slab's_middle_in_r²SCAN": 2.3, "change_of_the_vacuum_level_from_the_clean_face's_in_r²SCAN_eV": 0.11}, "lines": [{"line": "Hf 4f7/2", "atom": "Hf1", "which_is": "Hf in Hf(NEtMe)4 (which has no bond to the surface), bonded to 4 N", "atoms_like_it_with_itself": 1, "bond_lengths_ang": {"N": [2.03, 2.04, 2.05, 2.05]}, "height_over_the_clean_face's_outermost_heavy_atom_ang": 1.9, "binding_energy_eV": {"r²SCAN": 19.5, "HSE06": 19.49, "PBEsol": 19.19}, "shifts": [{"from": "free Hf(NEtMe)4's Hf bonded to 4 N", "eV": {"r²SCAN": -0.64, "HSE06": -0.64, "PBEsol": -0.67}, "initial-state_part_in_r²SCAN_eV": -0.09, "final-state_part_in_r²SCAN_eV": -0.55}], "in_r²SCAN": {"bader_charge_without_and_with_the_hole_e": [2.32, 2.3], "species'_gain_of_bader_electrons_with_the_hole": 0.05, "correction_for_the_hole's_images_already_included_eV": 2.58}}, {"line": "N 1s", "atom": "N2", "which_is": "N in Hf(NEtMe)4 (which has no bond to the surface), bonded to 2 C and Hf", "atoms_like_it_with_itself": 4, "bond_lengths_ang": {"C": [1.45, 1.45], "Hf": [2.04]}, "height_over_the_clean_face's_outermost_heavy_atom_ang": 3.2, "binding_energy_eV": {"r²SCAN": 402.09, "HSE06": 402.13, "PBEsol": 402.23}, "shifts": [{"from": "free Hf(NEtMe)4's N bonded to 2 C and Hf", "eV": {"r²SCAN": -0.66, "HSE06": -0.68, "PBEsol": -0.7}, "initial-state_part_in_r²SCAN_eV": -0.16, "final-state_part_in_r²SCAN_eV": -0.5}], "in_r²SCAN": {"bader_charge_without_and_with_the_hole_e": [-1.3, -1.2], "species'_gain_of_bader_electrons_with_the_hole": 0.05, "range_of_the_like_atoms'_initial-state_shifts_from_this_one_eV": [-0.04, 0.15], "correction_for_the_hole's_images_already_included_eV": 2.65}}, {"line": "C 1s", "atom": "C3", "which_is": "C in Hf(NEtMe)4 (which has no bond to the surface), bonded to 2 H, N and C", "atoms_like_it_with_itself": 4, "bond_lengths_ang": {"H": [1.1, 1.1], "N": [1.45], "C": [1.53]}, "height_over_the_clean_face's_outermost_heavy_atom_ang": 2.7, "binding_energy_eV": {"r²SCAN": 290.08, "HSE06": 290.12, "PBEsol": 290.05}, "shifts": [{"from": "free Hf(NEtMe)4's C bonded to 2 H, N and C", "eV": {"r²SCAN": -0.74, "HSE06": -0.74, "PBEsol": -0.78}, "initial-state_part_in_r²SCAN_eV": -0.09, "final-state_part_in_r²SCAN_eV": -0.65}], "in_r²SCAN": {"bader_charge_without_and_with_the_hole_e": [0.39, -0.74], "species'_gain_of_bader_electrons_with_the_hole": 0.04, "range_of_the_like_atoms'_initial-state_shifts_from_this_one_eV": [-0.12, 0.01], "correction_for_the_hole's_images_already_included_eV": 2.62}}, {"line": "C 1s", "atom": "C4", "which_is": "C in Hf(NEtMe)4 (which has no bond to the surface), bonded to 3 H and N", "atoms_like_it_with_itself": 4, "bond_lengths_ang": {"H": [1.09, 1.1, 1.1], "N": [1.45]}, "height_over_the_clean_face's_outermost_heavy_atom_ang": 4.6, "binding_energy_eV": {"r²SCAN": 290.09, "HSE06": 290.11, "PBEsol": 290.03}, "shifts": [{"from": "free Hf(NEtMe)4's C bonded to 3 H and N (the mean of 4 such atoms, at 290.79 eV in r²SCAN, which lie from 290.73 to 290.92)", "eV": {"r²SCAN": -0.69, "HSE06": -0.7, "PBEsol": -0.73}, "initial-state_part_in_r²SCAN_eV": -0.27, "final-state_part_in_r²SCAN_eV": -0.42}], "in_r²SCAN": {"bader_charge_without_and_with_the_hole_e": [0.42, -0.76], "species'_gain_of_bader_electrons_with_the_hole": 0.04, "range_of_the_like_atoms'_initial-state_shifts_from_this_one_eV": [-0.08, 0.2], "correction_for_the_hole's_images_already_included_eV": 2.77}}, {"line": "C 1s", "atom": "C5", "which_is": "C in Hf(NEtMe)4 (which has no bond to the surface), bonded to 3 H and C", "atoms_like_it_with_itself": 4, "bond_lengths_ang": {"H": [1.09, 1.09, 1.09], "C": [1.53]}, "height_over_the_clean_face's_outermost_heavy_atom_ang": 2.1, "binding_energy_eV": {"r²SCAN": 289.28, "HSE06": 289.29, "PBEsol": 289.26}, "shifts": [{"from": "free Hf(NEtMe)4's C bonded to 3 H and C", "eV": {"r²SCAN": -0.83, "HSE06": -0.82, "PBEsol": -0.85}, "initial-state_part_in_r²SCAN_eV": -0.22, "final-state_part_in_r²SCAN_eV": -0.61}], "in_r²SCAN": {"bader_charge_without_and_with_the_hole_e": [0.0, -1.1], "species'_gain_of_bader_electrons_with_the_hole": 0.04, "range_of_the_like_atoms'_initial-state_shifts_from_this_one_eV": [-0.18, 0.18], "correction_for_the_hole's_images_already_included_eV": 2.58}}], "agreement_of_the_functionals": {"shifts_whose_sign_they_agree_on": 5, "shifts_whose_sign_they_disagree_on": 0, "their_mean_span": "0.04 eV, or 5% of the shifts' mean size"}, "clean_face's_top_atoms'_binding_energies_in_r²SCAN_eV": ["C bonded to 3 H and Si, 0.7 Å deep: 289.31"], "structure": {"about": "In Å, with z along the outward normal. The atoms with lines are numbered, and the rest of the species and the slab's nearest atoms follow.", "cell_ang": [[12.048, 0.0, 0.0], [-0.184, 12.041, 0.0], [0.0, 0.0, 26.0]], "atoms": ["Hf1 0.00 0.00 0.00", "N2 -1.46 -0.68 1.26", "C3 -2.73 -1.15 0.75", "C4 -1.32 -0.83 2.69", "C5 -1.84 3.85 0.20", "C 0.82 -0.67 -4.00", "C -0.38 -0.48 -3.09", "N -0.21 -1.03 -1.76", "C -0.09 -2.49 -1.77", "H 1.71 -0.22 -3.54", "H 1.04 -1.72 -4.17", "H 0.67 -0.19 -4.97", "H -1.26 -0.96 -3.56", "H -0.62 0.58 -3.01", "H -0.29 -2.90 -0.78", "H -0.83 -2.92 -2.46", "H 0.90 -2.85 -2.10", "C -0.71 2.98 0.73", "N -0.18 2.01 -0.21", "C 0.48 2.61 -1.35", "H -2.70 3.25 -0.09", "H -1.52 4.43 -0.67", "H -2.16 4.55 0.97", "H 0.11 3.63 1.08", "H -1.06 2.43 1.61", "H -0.21 3.10 -2.05", "H 1.03 1.85 -1.93", "H 1.22 3.37 -1.04", "C -3.94 -0.34 1.22", "H -3.79 0.72 1.00", "H -4.10 -0.45 2.29", "H -4.85 -0.68 0.71", "H -2.88 -2.21 1.03", "H -2.69 -1.13 -0.35", "H -0.30 -0.58 3.00", "H -1.53 -1.86 3.01", "H -2.00 -0.17 3.26", "C 2.83 1.74 1.25", "C 2.92 0.23 1.42", "N 1.74 -0.47 0.97", "C 1.86 -1.89 1.26", "H 3.75 2.22 1.59", "H 1.99 2.14 1.81", "H 2.68 2.00 0.20", "H 3.10 0.00 2.49", "H 3.81 -0.14 0.89", "H 2.00 -2.07 2.33", "H 2.71 -2.36 0.73", "H 0.96 -2.44 0.96", "H 3.11 1.25 -2.84", "H -2.93 -3.42 -2.56", "H 4.19 1.89 -1.59", "H -2.42 1.61 -1.77", "H 2.71 10.89 -1.71", "H -4.07 1.21 -1.32", "H 4.07 9.94 -1.12", "H -4.12 -2.28 -1.93", "O -1.81 12.54 -5.77", "O 2.78 8.59 -3.45", "H -3.26 0.29 -2.59", "O 3.62 10.65 -4.85", "O -1.30 3.09 -4.61", "H 4.35 11.54 -1.79", "H 3.46 2.97 -2.78", "O -1.48 9.89 -6.19", "O -0.99 5.47 -3.53", "O -3.19 3.93 -3.01", "C -3.39 1.29 -2.16", "C 3.89 1.98 -2.64", "C 3.76 10.64 -1.90", "O 1.31 6.55 -3.45", "Si -2.09 4.44 -4.08", "O -0.47 7.56 -5.14"]}, "run_times": ["the ground state of a slab in VASP, in PBEsol and then r²SCAN and then HSE06, with its answer to a field (162 atoms): 1,348 s on 16 vCPUs (AMD EPYC).", "a core hole of a slab in VASP, in PBEsol and then r²SCAN and then HSE06, 5 runs (162 atoms): 838 to 1,350 s each on 16 vCPUs (AMD EPYC, Intel Xeon)."]}